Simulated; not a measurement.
{"formula": "Eu2TeF2", "space_group": "I4/mmm", "property": "electric field gradients and quadrupole couplings", "method": {"name": "r²SCAN", "program": "dft", "known_error": "In our tests on 74 crystals, none a known magnet or with a U, 83 quadrupole couplings lay typically 10% from the measured ones, but small ones can be far off, and in four salts with nearly degenerate d orbitals Fe's Mössbauer splittings were mostly 1.6 to 3 times too large."}, "notes": ["The gradients are for atoms at rest. Vzz is the tensor's principal value of largest size. A coupling is the size of eQVzz/h, for the isotope's tabulated quadrupole moment Q (Stone, IAEA, INDC(NDS)-0833, 2021).", "Spin–orbit coupling is left out, which can move the gradients at and beside Eu and Te. In our tests it moved some heavy elements' by next to nothing, and Bi's in Bi₂Se₃ by over half.", "We haven't compared a gradient at Eu with measurement, so the known error doesn't cover it.", "The gradients are those of the magnetic state, whose order, uneven filling of the orbitals or slight distortion can give a site a gradient or an asymmetry that the structure's symmetry forbids. Where it makes a site's atoms differ, the largest is given. An NQR line leaves out the hyperfine field of that order, which would split it.", "The remaining notes are on the crystal's structure and ground state.", "r²SCAN can make the volume of a compound of divalent Eu 5% too small.", "r²SCAN puts europium's filled 4f states too high, so the real gap may be much wider than r²SCAN's.", "The ground state's two gaps alone don't show whether spin–orbit coupling has inverted the bands.", "With spin–orbit coupling a gap in r²SCAN is usually too narrow, unless the bands are inverted, so it needn't be nearer the real one than the gap without.", "r²SCAN can choose the wrong magnetic order, or give one to a crystal that really has none."], "caution": "The crystal's structure or ground state is in some doubt; see the notes after the results.", "structure": {"cell": {"a": 4.115, "c": 13.064}, "sites": [["Eu", "4e", 0, 0, 0.3572], ["Te", "2a", 0, 0, 0], ["F", "4d", 0, 0.5, 0.25]], "relaxed_in": "r²SCAN", "starting_structure": "a calculated one, made by putting other elements into a structure from the Materials Project or the Crystallography Open Database and relaxing it with the learned potential PET-OMat"}, "values": {"sites": {"Eu": {"Vzz_1e21_V_per_m2": 5.0, "asymmetry": 0.0, "Vzz_axis": "along c", "isotope": "151Eu", "quadrupole_coupling_size_MHz": 109, "highest_NQR_line_MHz": 32.7}, "Te": {"Vzz_1e21_V_per_m2": 2.11, "asymmetry": 0.0}, "F": {"Vzz_1e21_V_per_m2": 0.51, "asymmetry": 0.0}}}, "ground_state": {"method": "r²SCAN", "program": "dft", "energy_above_hull_meV_per_atom": 3, "magnetic_order": "ferromagnetic", "kind_of_order_is_decided_in_this_method": false}, "notes_on_the_results": {"notes": ["The remaining notes are on the crystal's structure and ground state.", "The magnetic order is undecided, since the lowest states are too close to rank with confidence.", "The gap depends on the order: in r²SCAN and on the same k-points, another state, with opposed spins and no net moment, has a gap that is 0.19 eV wider."]}, "run_times": {"this_property": ["r²SCAN single point with electric field gradients (5 atoms, 392 k-points, spin-polarised): 37 s on 4 vCPUs (Intel Xeon)."]}}